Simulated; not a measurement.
{"formula": "K3TlIn2Cl6", "space_group": "C2/m", "property": "spin–orbit splittings at the band edges", "method": {"name": "r²SCAN with spin–orbit coupling", "program": "dft", "known_error": "In our tests on 11 semiconductors with no atom heavier than tellurium, r²SCAN's split-off energies were typically 5% under the measured ones (in Carrier and Wei, arXiv:cond-mat/0403409), while its gaps are usually too narrow, and its spin splittings have had only one test against measurement (Sakano et al., arXiv:1205.3005)."}, "notes": ["The bands, and so the gap, were made self-consistent with spin–orbit coupling, with no atom moved.", "The crystal has an inversion, which with time reversal keeps every level twofold, so no band's spins are split.", "Coordinates of k are in the reciprocal axes of the conventional cell.", "The remaining notes are on the crystal's structure and ground state.", "Without spin–orbit coupling, the gap in r²SCAN+rVV10 of a halide of Tl or Pb is typically about 10% too narrow."], "values": {"r²SCAN_gap_without_the_coupling_eV": 3.41, "r²SCAN_gap_with_the_coupling_eV": 3.32, "valence_top_at": "near k = (0.5, 0.44, 0.42)", "conduction_bottom_at": "zone-boundary point k = (1, 0, −0.5)", "valence_spin_splitting_meV": 0, "valence_spin_splitting_coefficient_α_eV_Å": 0, "conduction_spin_splitting_meV": 0, "conduction_spin_splitting_coefficient_α_eV_Å": 0}, "structure": {"cell": {"a": 19.502, "b": 4.416, "c": 8.97, "beta": 104.58}, "sites": [["K", "2a", 0, 0, 0], ["K", "4i", 0.3334, 0, 0.6665], ["Tl", "2c", 0, 0, 0.5], ["In", "4i", 0.3331, 0, 0.1663], ["Cl", "4i", 0.1646, 0, 0.0891], ["Cl", "4i", 0.1693, 0, 0.5786], ["Cl", "4i", 0.498, 0, 0.7564]], "relaxed_in": "r²SCAN+rVV10", "starting_structure": "a calculated one from the Alexandria database"}, "ground_state": {"method": "r²SCAN+rVV10", "program": "dft", "energy_above_hull_meV_per_atom": 64, "magnetic_order": "none"}, "notes_on_the_results": {"notes": ["Without the coupling, neither edge is a threefold level that lies clear of the other bands, so no split-off energy is given."]}, "run_times": {"this_property": ["r²SCAN single point, 2 runs (12 atoms): 8 s (24 k-points) and 17 s (120 k-points) on 4 vCPUs (Intel Xeon).", "r²SCAN single point with band energies (12 atoms, 24 k-points, bands at 66 k-points): 15 s on 16 vCPUs (Intel Xeon).", "r²SCAN single point with band energies, 2 runs (12 atoms, 24 k-points): 10 s (bands at 15 k-points) and 19 s (bands at 29 k-points) on 4 vCPUs (Intel Xeon).", "r²SCAN+SOC single point with band energies (12 atoms, 24 k-points, with a search for the band edges over many further k-points): 13 s on 16 vCPUs (Intel Xeon).", "Together these used 11 vCPU-minutes."]}}